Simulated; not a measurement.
{"formula": "CoRh2Pt", "space_group": "P4/mmm", "property": "plasma frequency and Fermi velocity", "method": {"name": "r²SCAN", "program": "The DFT code and BoltzTraP2 26.3.1", "known_error": "In our tests on 28 metals, its plasma frequencies missed the measured ones by 13% in the median and were mostly too high, most of all in the magnets Fe and FeSn, at 1.7 and 2.6 times the measured."}, "notes": ["BoltzTraP2 interpolated the bands from 810 irreducible k-points. The sums over the Fermi surface are at 300 K, without spin–orbit coupling. The plasma frequency is Drude's, unscreened. All electrons are taken to have one mean free path λ, which isn't calculated. Correlations that make electrons heavier are left out.", "These are the figures of the magnetic order that is given, and can change much with that order.", "The remaining notes are on the crystal's structure and ground state.", "r²SCAN puts the magnetic metals Cr, Fe and Co too low in energy beside many of their compounds, so one that has been made can seem unstable, most of all where that element is among its competing phases.", "r²SCAN can give a metal moments that are too large, or that the real one lacks, and can choose the wrong order."], "structure": {"cell": {"a": 3.825, "c": 3.738}, "sites": [["Co", "1a", 0, 0, 0], ["Rh", "2e", 0, 0.5, 0.5], ["Pt", "1c", 0.5, 0.5, 0]], "relaxed_in": "r²SCAN", "starting_structure": "a calculated one from the Alexandria database"}, "values": {"plasma_frequency_eV": 6.86, "rms_fermi_velocity_1e5_m_per_s": 5.48, "resistivity_times_mean_free_path_1e-16_ohm_m2": 6.28, "lowest_plasma_frequency_eV": 6.55, "highest_plasma_frequency_eV": 7.44, "resistivity_times_mean_free_path_along_best_axis_1e-16_ohm_m2": 5.37, "resistivity_times_mean_free_path_along_worst_axis_1e-16_ohm_m2": 6.87, "spin_polarisation_of_current_percent": -3}, "ground_state": {"method": "r²SCAN", "program": "dft", "energy_above_hull_meV_per_atom": 5, "magnetic_order": "ferromagnetic"}, "notes_on_the_results": {"notes": ["The plasma frequency is 6.55 eV in the ab plane and 7.44 along c, with a root mean square of 6.86.", "The resistivity times λ is 6.87 × 10⁻¹⁶ Ω m² in the ab plane and 5.37 along c, with a harmonic mean of 6.28.", "The mean plasma frequency is 4.79 eV for the majority spin and 4.92 eV for the minority spin, which add in squares. In these sums the two spins have 0.31 and 0.51 states per eV and atom, with root-mean-square velocities of 6.19 and 4.99 × 10⁵ m/s. With one relaxation time, the current's spin polarisation is 3%, in favour of the minority spin."]}, "run_times": {"this_property": ["r²SCAN single point with band energies (4 atoms, 3,744 k-points, bands at 135 k-points, spin-polarised): 43 s on 4 vCPUs (AMD EPYC).", "r²SCAN single point with band energies, 4 runs (4 atoms, 3,744 k-points, spin-polarised): from 14 s (bands at 322 k-points) to 18 s (bands at 810 k-points) on 16 vCPUs (AMD EPYC), summing to 61 s.", "BoltzTraP2, band interpolation and Boltzmann transport, 3 runs (4 atoms, 15 bands): from 17 s (135 irreducible k-points) to 27 s (810 irreducible k-points) on 4 vCPUs (AMD EPYC), summing to 63 s.", "Together these used 23 vCPU-minutes."]}}